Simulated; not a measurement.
{"case": "H as an interstitial at the interface of CoSi₂(001) on Si(001), with half a plane of Co", "method": "The results below are calculated by density functional theory, and not measured. Each follows the name of its functional. The learned potential PET-MAD relaxed 243 starting structures. From its lowest, the roomiest holes, forms found in other regions and displacements of the best, r²SCAN in our DFT code (PAW, 500 eV, Gaussian smearing of 0.1 eV) relaxed 27 to 0.02 eV/Å on a shifted 3×3 k-mesh, and gave the listed sites' values on 6×6. The slab has a dipole correction. Its two ends are held, at the distance that PET-MAD's relaxation or else the clean cell gave, unless r²SCAN's stress across it was over 0.3 GPa and so reset that. HSE06, also in our DFT code, ran on the whole cell at r²SCAN's structures. Its value is its difference from r²SCAN on 4×4, added to r²SCAN's. Taking that on 3×3 instead moves the energies and shifts that are given by up to 0.02 eV. For 3 of HSE06's sites our DFT code warned that a state with a gap or unpaired electrons might lie lower, which wasn't pursued. Band edges are the bulk crystal's in the same functional, placed in the cell by the potential at its atoms. For the lower density, only each region's lowest site, and any undistorted rival of a distorted one, were relaxed again by r²SCAN in a wider cell, with spin where they had it and values on 3×3. The meshes leave a change of under about 0.03 eV between the densities unresolved. A site has spin only where a moment is given. Nothing has spin–orbit coupling.", "check_against_measurements": "This method failed its check against measurements: r²SCAN missed 14 segregation and partition energies at silicides and germanides by 0.46 eV (root mean square), against 0.28 eV for guessing zero, though nearly all of those rest on one study each and about half weren't at equilibrium. Its shifts at the lowest site missed 22 measured changes in the effective barrier, mostly at unknown densities of dopant, by 0.26 eV, against 0.29 eV for guessing no change, and had the right sign for only 11 of the 15 that were 0.1 eV or more. No measurement tested the segregation energy from the semiconductor's interior, which site is lowest, the barriers themselves, or any value in HSE06 or at the lower density.", "numerical_checks": "In 24 cases at contacts, r²SCAN single points in VASP came within 0.08 eV of our DFT code's for one segregation energy each and any shift, and a finer k-mesh moved those by up to 0.04 eV. A longer search found no lower site for that energy but for a form of Se in Si that only a dense sheet can take. A slab thinner by a fifth moved four dopants' energies at one contact by up to 0.07 eV from the semiconductor's interior and 0.13 eV from the metal's.", "limits": "This is one ordered interface at 0 K, with one dopant atom in each cell. It has no steps, dislocations, vacancies, clusters or second phases, which can dominate a real sample, and nothing tests whether so much of the dopant would dissolve.", "interface": "Calculated figures here are r²SCAN's, unless another method is named. CoSi₂ (fluorite type, space group Fm-3m, with a = 5.32 Å before straining) is laid with its (001) face on Si(001), and its [1 0 0] direction along the semiconductor's [1 0 0]. The semiconductor has r²SCAN's own lattice, and the contact is strained to fit it, by +2.4% both along that direction and across it. That leaves it under a mean tension of 3.8 GPa, which a relaxed film lacks. That stress lowers a dopant's energy inside the contact by about 0.12 eV for each 5 Å³ that it adds, and does the opposite for one that shrinks the crystal. The Si ends in a plane of 4 Si, with 2 bonds between those atoms. The next plane has 2 Co, and the one over it 8 Si. The bonds from the semiconductor to the contact, up to 1.2 times the sum of the covalent radii, are 6 Si–Co of 2.31 to 2.32 Å and 4 Si–Si of 2.37 to 2.48 Å. The slab has 30 Å of the semiconductor under 14 Å of the contact. The contact's far face is held on the strained crystal's sites, and is bare. Hydrogen closes every bond of the semiconductor's far face. The learned potential PET-MAD searched over where each crystal ends and how the two lie, with single atoms of Co and Si added or removed, and r²SCAN relaxed 10 of its lowest structures. The lowest of those was taken. Short anneals with that potential then found no lower arrangement of the same atoms. The search may have missed a lower structure, and kept only abrupt ones, so any mixing or further reaction of the two crystals is left out. The structure wasn't compared with a measured one.", "definitions": "The segregation energy is that of the cell with H on the lowest site found at the interface, less that with it on the lowest found in one side's interior, both as an interstitial. It is negative where the dopant prefers the interface, which reaches from about 3.8 Å under the boundary to 3.8 Å over it. The boundary is the height at which Si, below, meets CoSi₂. The energies in sites count from that lowest site at the interface. Every cell is neutral and has one dopant, so in an interior too the dopants form a sheet. Its carriers can pass to the other side, 1 to 2 nm away, so that reference isn't a bulk crystal's at a set Fermi level. The shift is the doped cell's barrier for electrons less the clean cell's, from the electrostatic potential at the deep atoms of each side, so that it includes any band bending in the first 1 to 2 nm. The barrier for holes changes by as much the other way. A barrier lies between the Fermi level and a band edge of bulk Si, and is negative where the Fermi level is in that band. H was also tried in place of Co or Si, with DFT only where the potential put that near the lowest. Sites that replace different atoms are compared at the chemical potentials that the crystals Si and CoSi₂ set.", "warnings": ["In r²SCAN the fit leaves CoSi₂ under a mean tension of 3.8 GPa, which can move a misfitting dopant's energy there by tenths of an eV from a relaxed film's."], "dopant_density_in_1e14_per_cm2": 1.69, "segregation_energy_eV": {"from the interior of Si": {"r2SCAN": -1.9, "HSE06": -2.09}, "from the interior of CoSi₂": {"r2SCAN": -1.01, "HSE06": -0.95}}, "electron_barrier_shift_eV": {"r2SCAN": -0.04, "HSE06": -0.08}, "lowest_site_at_the_interface": {"relaxed_in": "r2SCAN", "place": "the interface", "sort": "as an interstitial", "height_over_the_boundary_A": 0.2, "neighbours": "1 Co at 1.62 Å and 1 Si at 1.67 Å"}, "partition_energy_eV": {"inside CoSi₂ less inside Si": {"r2SCAN": -0.89, "HSE06": -1.13}}, "barriers_eV": {"r2SCAN": {"clean": {"for electrons": 0.59, "for holes": 0.19}, "doped": {"for electrons": 0.55, "for holes": 0.23}}, "HSE06": {"clean": {"for electrons": 0.81, "for holes": 0.35}, "doped": {"for electrons": 0.73, "for holes": 0.43}}}, "at_a_lower_density_in_r2SCAN": {"dopant_density_in_1e14_per_cm2": 0.84, "segregation_energy_eV": {"from the interior of Si": -1.87, "from the interior of CoSi₂": -0.98}, "electron_barrier_shift_eV": -0.03, "neighbours_at_the_interface": "1 Co at 1.61 Å and 1 Si at 1.68 Å"}, "sites": [{"relaxed_in": "r2SCAN", "place": "the interior of Si", "sort": "as an interstitial", "height_over_the_boundary_A": -14.8, "neighbours": "2 Si at 1.60 to 1.61 Å", "counts_as_the_interface": false, "energy_eV": {"r2SCAN": 1.9, "HSE06": 2.09}, "raises_the_upper_ends_levels_against_the_lowers_by_eV": {"r2SCAN": 0.61}}, {"relaxed_in": "r2SCAN", "place": "the interface", "sort": "as an interstitial", "height_over_the_boundary_A": -2.0, "neighbours": "2 Si at 1.61 to 1.93 Å", "counts_as_the_interface": true, "energy_eV": {"r2SCAN": 0.89}, "electron_barrier_shift_eV": {"r2SCAN": -0.03}}, {"relaxed_in": "r2SCAN", "place": "the interface", "sort": "as an interstitial", "height_over_the_boundary_A": 0.2, "neighbours": "1 Co at 1.62 Å and 1 Si at 1.67 Å", "counts_as_the_interface": true, "energy_eV": {"r2SCAN": 0.0, "HSE06": 0.0}, "electron_barrier_shift_eV": {"r2SCAN": -0.04, "HSE06": -0.08}}, {"relaxed_in": "r2SCAN", "place": "the interface", "sort": "as an interstitial", "height_over_the_boundary_A": 0.4, "neighbours": "1 Co at 1.55 Å and 1 Si at 1.68 Å", "counts_as_the_interface": true, "energy_eV": {"r2SCAN": 0.49}, "electron_barrier_shift_eV": {"r2SCAN": -0.02}}, {"relaxed_in": "r2SCAN", "place": "the interface", "sort": "as an interstitial", "height_over_the_boundary_A": 1.1, "neighbours": "1 Si at 1.52 Å", "counts_as_the_interface": true, "energy_eV": {"r2SCAN": 0.43}, "electron_barrier_shift_eV": {"r2SCAN": 0.02}}, {"relaxed_in": "r2SCAN", "place": "the interior of CoSi₂", "sort": "as an interstitial", "height_over_the_boundary_A": 6.7, "neighbours": "1 Co at 1.45 Å", "counts_as_the_interface": false, "energy_eV": {"r2SCAN": 1.01, "HSE06": 0.95}}, {"relaxed_in": "r2SCAN", "place": "the interior of CoSi₂", "sort": "as an interstitial", "height_over_the_boundary_A": 9.9, "neighbours": "1 Co at 1.45 Å", "counts_as_the_interface": false, "energy_eV": {"r2SCAN": 1.02}}], "change_in_an_electrons_potential_energy": {"about": "In r²SCAN, with the dopant on that lowest site: the median over the other atoms in slices of 4 Å, against the deep atoms of Si.", "height_over_the_boundary_A": [-30, -26, -22, -18, -14, -10, -6, -2, 2, 6, 10, 13], "eV": [0.0, 0.0, 0.0, 0.0, 0.0, 0.0, 0.0, 0.0, -0.02, 0.04, 0.05, 0.04]}, "structures": {"about": "Cartesian positions in Å, both relaxed in r²SCAN. The doped one has the lowest site at the interface, and began from PET-MAD's relaxed structure. Atoms count from 1.", "cell": [[7.6993, 0.0, 0.0], [0.0, 7.6993, 0.0], [0.0, 0.0, 59.4562]], "boundary_z": 38.17, "held_atoms": [1, 2, 9, 10, 17, 18, 25, 26, 33, 34, 35, 36, 37, 38, 39, 40, 144, 145, 146, 152, 153, 154, 160, 161, 162, 168, 169, 170], "clean": ["Si 3.557 3.856 7.873", "Si 3.905 5.781 9.158", "Si 5.825 1.931 10.518", "Si 5.788 3.856 11.878", "Si 0.014 0.006 13.238", "Si 0.016 1.931 14.600", "Si 1.941 5.781 15.961", "Si 1.941 0.007 17.323", "Si 3.557 0.006 7.874", "Si 3.905 1.931 9.159", "Si 5.825 5.781 10.518", "Si 5.788 0.006 11.878", "Si 0.014 3.856 13.239", "Si 0.016 5.781 14.600", "Si 1.941 1.931 15.961", "Si 1.941 3.856 17.321", "Si 7.406 3.856 7.874", "Si 0.055 5.781 9.159", "Si 1.976 1.931 10.518", "Si 1.939 3.856 11.878", "Si 3.863 0.007 13.238", "Si 3.866 1.931 14.600", "Si 5.791 5.781 15.961", "Si 5.790 0.007 17.323", "Si 7.406 0.007 7.874", "Si 0.055 1.931 9.159", "Si 1.976 5.781 10.518", "Si 1.939 0.006 11.878", "Si 3.863 3.856 13.239", "Si 3.866 5.781 14.600", "Si 5.791 1.931 15.961", "Si 5.790 3.856 17.321", "H 2.083 3.855 7.671", "H 4.123 3.855 6.500", "H 2.083 0.006 7.673", "H 4.122 0.007 6.500", "H 0.273 3.855 6.500", "H 5.933 3.857 7.672", "H 5.933 0.007 7.671", "H 0.273 0.007 6.500", "Si 3.866 3.856 18.682", "Si 3.866 5.780 20.045", "Si 5.790 1.933 21.406", "Si 5.790 3.856 22.771", "Si 0.016 0.007 24.124", "Si 0.016 1.927 25.491", "Si 1.940 5.788 26.851", "Si 1.940 0.006 28.226", "Si 3.865 3.859 29.555", "Si 3.866 0.007 18.684", "Si 3.866 1.933 20.045", "Si 5.790 5.780 21.406", "Si 5.790 0.007 22.764", "Si 0.016 3.856 24.133", "Si 0.016 5.786 25.489", "Si 1.940 1.925 26.853", "Si 1.940 3.858 28.199", "Si 3.865 0.006 29.593", "Si 0.016 3.856 18.682", "Si 0.016 5.780 20.045", "Si 1.941 1.933 21.406", "Si 1.941 3.856 22.771", "Si 3.865 0.007 24.124", "Si 3.865 1.927 25.491", "Si 5.790 5.788 26.851", "Si 5.790 0.006 28.226", "Si 0.016 3.859 29.555", "Si 0.016 0.007 18.684", "Si 0.016 1.933 20.045", "Si 1.941 5.780 21.406", "Si 1.941 0.007 22.764", "Si 3.865 3.856 24.133", "Si 3.865 5.786 25.490", "Si 5.790 1.925 26.853", "Si 5.790 3.858 28.199", "Si 0.016 0.006 29.593", "Si 3.865 5.761 30.938", "Si 5.790 1.959 32.291", "Si 5.790 3.851 33.711", "Si 0.015 0.000 34.945", "Si 0.015 1.873 36.401", "Si 1.940 6.361 37.618", "Si 3.865 1.953 30.931", "Si 5.790 5.756 32.300", "Si 5.790 0.013 33.601", "Si 0.015 3.849 35.095", "Si 0.015 5.826 36.381", "Si 1.940 1.075 37.645", "Si 0.016 5.761 30.938", "Si 1.940 1.958 32.291", "Si 1.940 3.851 33.711", "Si 3.865 0.000 34.945", "Si 3.865 1.873 36.401", "Si 5.790 6.361 37.619", "Si 0.016 1.953 30.932", "Si 1.940 5.756 32.300", "Si 1.940 0.013 33.601", "Si 3.865 3.849 35.095", "Si 3.865 5.827 36.380", "Si 5.790 1.075 37.645", "Si 5.792 5.860 39.940", "Si 3.865 7.671 40.126", "Co 1.940 3.902 41.132", "Si 3.865 3.863 42.520", "Si 1.940 5.732 42.592", "Co 0.015 1.969 43.853", "Co 3.865 1.752 38.726", "Si 5.790 1.854 39.991", "Si 3.865 3.625 39.972", "Co 1.940 7.674 41.364", "Si 3.865 0.022 42.622", "Si 1.940 1.966 42.557", "Co 0.015 5.757 43.863", "Si 1.939 5.860 39.940", "Si 0.015 7.670 40.125", "Co 5.790 3.902 41.132", "Si 0.015 3.862 42.520", "Si 5.789 5.732 42.592", "Co 3.865 1.969 43.853", "Co 0.015 1.753 38.726", "Si 1.940 1.854 39.990", "Si 0.015 3.625 39.971", "Co 5.790 7.674 41.364", "Si 0.015 0.023 42.622", "Si 5.790 1.966 42.557", "Co 3.865 5.757 43.863", "Si 1.940 1.945 45.166", "Si 0.015 3.859 45.186", "Co 5.790 0.016 46.464", "Si 1.940 5.786 45.166", "Si 0.015 0.015 45.166", "Co 5.790 3.866 46.477", "Si 5.790 1.945 45.166", "Si 3.865 3.859 45.186", "Co 1.940 0.016 46.464", "Si 5.790 5.786 45.166", "Si 3.865 0.015 45.166", "Co 1.940 3.866 46.477", "Si 0.015 0.023 47.770", "Si 5.790 1.938 47.780", "Co 3.865 5.795 49.073", "Si 5.789 5.793 50.374", "Si 3.865 0.018 50.376", "Co 1.940 3.868 51.663", "Si 3.865 3.868 52.956", "Si 1.940 5.793 52.956", "Si 0.015 3.866 47.774", "Si 5.790 5.790 47.776", "Co 3.865 1.942 49.078", "Si 5.789 1.942 50.372", "Si 3.865 3.868 50.377", "Co 1.940 0.018 51.663", "Si 3.865 0.019 52.956", "Si 1.940 1.943 52.956", "Si 3.865 0.023 47.770", "Si 1.940 1.938 47.780", "Co 0.015 5.795 49.073", "Si 1.940 5.793 50.374", "Si 0.015 0.018 50.376", "Co 5.789 3.868 51.663", "Si 0.015 3.868 52.956", "Si 5.790 5.793 52.956", "Si 3.865 3.866 47.774", "Si 1.940 5.790 47.775", "Co 0.015 1.942 49.078", "Si 1.940 1.942 50.372", "Si 0.015 3.868 50.377", "Co 5.789 0.018 51.663", "Si 0.015 0.019 52.956", "Si 5.790 1.943 52.956"], "doped": ["Si 3.557 3.856 7.832", "Si 3.905 5.781 9.117", "Si 5.825 1.928 10.478", "Si 5.788 3.852 11.838", "Si 0.014 0.000 13.200", "Si 0.016 1.924 14.562", "Si 1.941 5.772 15.924", "Si 1.941 -0.004 17.287", "Si 3.557 0.006 7.832", "Si 3.905 1.931 9.117", "Si 5.825 5.778 10.478", "Si 5.788 0.003 11.838", "Si 0.014 3.850 13.200", "Si 0.016 5.774 14.562", "Si 1.941 1.922 15.924", "Si 1.941 3.846 17.286", "Si 7.406 3.856 7.832", "Si 0.055 5.781 9.117", "Si 1.976 1.928 10.477", "Si 1.939 3.852 11.838", "Si 3.863 0.000 13.200", "Si 3.866 1.924 14.562", "Si 5.791 5.772 15.924", "Si 5.790 -0.004 17.287", "Si 7.406 0.007 7.832", "Si 0.055 1.931 9.117", "Si 1.976 5.778 10.477", "Si 1.939 0.003 11.838", "Si 3.863 3.850 13.200", "Si 3.866 5.774 14.562", "Si 5.791 1.922 15.924", "Si 5.790 3.846 17.286", "H 2.083 3.855 7.630", "H 4.123 3.855 6.458", "H 2.083 0.006 7.631", "H 4.122 0.007 6.459", "H 0.273 3.855 6.459", "H 5.933 3.857 7.630", "H 5.933 0.007 7.629", "H 0.273 0.007 6.459", "Si 3.866 3.844 18.648", "Si 3.866 5.767 20.011", "Si 5.790 1.917 21.373", "Si 5.790 3.840 22.739", "Si 0.016 -0.012 24.093", "Si 0.016 1.907 25.460", "Si 1.940 5.766 26.822", "Si 1.940 -0.016 28.199", "Si 3.865 3.831 29.525", "Si 3.866 -0.006 18.650", "Si 3.865 1.919 20.011", "Si 5.790 5.764 21.373", "Si 5.790 -0.010 22.732", "Si 0.016 3.837 24.102", "Si 0.016 5.766 25.459", "Si 1.940 1.903 26.823", "Si 1.939 3.834 28.171", "Si 3.865 -0.020 29.565", "Si 0.016 3.844 18.648", "Si 0.016 5.767 20.011", "Si 1.941 1.917 21.373", "Si 1.941 3.840 22.739", "Si 3.865 -0.012 24.094", "Si 3.865 1.907 25.461", "Si 5.791 5.766 26.822", "Si 5.791 -0.016 28.198", "Si 0.015 3.833 29.529", "Si 0.016 -0.006 18.650", "Si 0.016 1.919 20.011", "Si 1.941 5.764 21.373", "Si 1.941 -0.010 22.732", "Si 3.865 3.838 24.103", "Si 3.865 5.767 25.460", "Si 5.791 1.903 26.823", "Si 5.791 3.834 28.171", "Si 0.016 -0.017 29.568", "Si 3.866 5.732 30.908", "Si 5.787 1.931 32.269", "Si 5.788 3.825 33.690", "Si 0.015 -0.056 34.907", "Si 0.016 1.814 36.349", "Si 1.935 6.346 37.605", "Si 3.865 1.925 30.905", "Si 5.788 5.726 32.273", "Si 5.784 -0.020 33.575", "Si 0.016 3.808 35.070", "Si 0.015 5.788 36.358", "Si 1.938 1.059 37.628", "Si 0.016 5.737 30.912", "Si 1.943 1.931 32.269", "Si 1.943 3.825 33.690", "Si 3.865 -0.033 34.927", "Si 3.865 1.844 36.374", "Si 5.795 6.346 37.605", "Si 0.016 1.928 30.910", "Si 1.943 5.726 32.272", "Si 1.945 -0.020 33.575", "Si 3.865 3.828 35.082", "Si 3.865 5.806 36.378", "Si 5.792 1.058 37.628", "Si 5.930 5.857 39.925", "Si 3.864 7.742 40.127", "Co 1.938 3.915 41.149", "Si 3.864 3.889 42.528", "Si 1.946 5.762 42.588", "Co 0.015 1.968 43.851", "Co 3.864 1.768 38.706", "Si 5.789 1.891 39.985", "Si 3.865 3.623 39.981", "Co 1.942 7.689 41.329", "Si 3.864 0.028 42.615", "Si 1.938 1.971 42.556", "Co 0.015 5.773 43.868", "Si 1.799 5.858 39.925", "Si 0.015 7.726 40.084", "Co 5.791 3.915 41.149", "Si 0.015 3.871 42.558", "Si 5.784 5.761 42.588", "Co 3.865 1.980 43.844", "Co 0.014 1.875 38.681", "Si 1.940 1.891 39.985", "Si 0.015 3.732 40.009", "Co 5.787 7.688 41.329", "Si 0.015 0.027 42.611", "Si 5.791 1.971 42.556", "Co 3.865 5.781 43.869", "Si 1.941 1.953 45.165", "Si 0.015 3.864 45.182", "Co 5.789 0.024 46.463", "Si 1.941 5.794 45.166", "Si 0.015 0.029 45.164", "Co 5.789 3.873 46.477", "Si 5.788 1.954 45.165", "Si 3.865 3.870 45.179", "Co 1.940 0.024 46.463", "Si 5.788 5.794 45.166", "Si 3.865 0.035 45.165", "Co 1.941 3.873 46.477", "Si 0.015 0.024 47.769", "Si 5.790 1.945 47.779", "Co 3.865 5.800 49.073", "Si 5.789 5.794 50.373", "Si 3.865 0.023 50.377", "Co 1.940 3.868 51.663", "Si 3.865 3.868 52.956", "Si 1.940 5.793 52.956", "Si 0.015 3.867 47.774", "Si 5.788 5.799 47.776", "Co 3.865 1.945 49.075", "Si 5.789 1.943 50.370", "Si 3.865 3.870 50.377", "Co 1.940 0.018 51.663", "Si 3.865 0.019 52.956", "Si 1.940 1.943 52.956", "Si 3.865 0.026 47.769", "Si 1.939 1.945 47.779", "Co 0.015 5.797 49.072", "Si 1.941 5.794 50.373", "Si 0.015 0.021 50.377", "Co 5.789 3.868 51.663", "Si 0.015 3.868 52.956", "Si 5.790 5.793 52.956", "Si 3.865 3.873 47.774", "Si 1.941 5.799 47.776", "Co 0.015 1.944 49.077", "Si 1.941 1.943 50.370", "Si 0.015 3.869 50.377", "Co 5.789 0.018 51.663", "Si 0.015 0.019 52.956", "Si 5.790 1.943 52.956", "H 0.014 3.459 38.359"]}, "run_times": ["r²SCAN relaxation in our DFT code, 34 runs (170 to 341 atoms): 153 to 1,336 s each on 16 vCPUs (AMD EPYC).", "search of the dopant's sites with the learned potential PET-MAD (170 atoms): 572 s on 16 vCPUs (Intel Xeon).", "r²SCAN single point in our DFT code, 23 runs (2 to 341 atoms): 3 to 809 s each on 16 vCPUs (AMD EPYC, Intel Xeon).", "HSE06 single point in our DFT code, 8 runs (170 to 171 atoms): 318 to 567 s each on 32 vCPUs (AMD EPYC).", "r²SCAN band edges of a bulk crystal in our DFT code, 2 runs (2 atoms): 5 s each on 16 vCPUs (AMD EPYC).", "HSE06 band edges of a bulk crystal in our DFT code (2 atoms): 7 s on 16 vCPUs (AMD EPYC)."]}